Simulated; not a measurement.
{"formula": "NiO2F", "space_group": "P-1", "property": "magnetic moments under pressure", "method": {"name": "r²SCAN+U+rVV10 (U = 2.4 eV on Ni), from cells of slightly less and more volume with the shape and atoms relaxed, at 0 K", "program": "dft", "known_error": "In our tests of r²SCAN on three strongly magnetic metals, the net moment's fall with pressure was within 12% of the measured one in two of them, but three times too small in YFe₂, and in 29 crystals whose d ln m/d ln V was 1 or more, another meta-GGA found no magnetic order in half, and typically differed by a factor of two in the rest."}, "notes": ["Its molecules, chains or layers are only weakly bound to one another, so the modulus, and any slope per GPa, is rough.", "The remaining notes are on the crystal's structure and ground state.", "r²SCAN+U+rVV10 can choose the wrong magnetic order, or give one to a crystal that really has none.", "With a U, an order of the d orbitals can distort a crystal far more than it really does."], "caution": "The crystal's structure or ground state is in some doubt; see the notes after the results.", "structure": {"cell": {"a": 3.851, "b": 5.807, "c": 8.383, "alpha": 79.87, "beta": 82.97, "gamma": 90}, "sites": [["Ni", "2i", 0.2759, 0.6482, 0.9021], ["Ni", "2i", 0.2773, 0.1527, 0.8977], ["O", "2i", 0.1346, 0.2585, 0.4656], ["O", "2i", 0.138, 0.7629, 0.4486], ["O", "2i", 0.2346, 0.3752, 0.0583], ["O", "2i", 0.2347, 0.8465, 0.0572], ["F", "2i", 0.3159, 0.9199, 0.7493], ["F", "2i", 0.3166, 0.4551, 0.7476]], "relaxed_in": "r²SCAN+U+rVV10 (U = 2.4 eV on Ni)", "starting_structure": "a calculated one from the Alexandria database"}, "values": {"log_moment_slope_with_log_volume": 0.14, "hydrostatic_bulk_modulus_GPa": 26.1}, "ground_state": {"method": "r²SCAN+U+rVV10", "program": "dft", "energy_above_hull_meV_per_atom": 151, "magnetic_order": "ferromagnetic"}, "notes_on_the_results": {"notes": ["With 2% less and more volume (steps of 0.02 in ln V), and the shape and atoms relaxed, in the same magnetic order, the pressure changes by +0.57 and −0.47 GPa, which is a bulk modulus of 26.1 GPa. Each 1% of volume changes a by 0.05%, b by 0.07% and c by 0.82%, and the angles too.", "The integral of the spin density's size, which is 0.60 μB per atom, changes by −0.29% when squeezed and by +0.28% when stretched, so d ln m/d ln V is 0.14. The net moment doesn't change.", "The remaining notes are on the crystal's structure and ground state.", "The crystal's relaxation began in space group P-1 with 8 atoms in the primitive cell, and didn't keep that symmetry.", "Another structure of this formula, one from Alexandria in space group Pmn2_1, lies 36 meV per atom below the crystal.", "The crystal's O₂ or O₃ groups have unpaired electrons, which r²SCAN+U+rVV10 spreads into a band. The superoxides of K, Rb and Cs are really insulators (Kováčik et al., 2012, arXiv:1206.1423), and this crystal may well be one too."]}, "run_times": {"this_property": ["r²SCAN+U+rVV10 relaxation in a fixed cell, 11 runs (32 atoms, 264 k-points, spin-polarised): from 3.6 min (1 step) to 21 min (7 steps) on 16 vCPUs (Intel Xeon), summing to 1.8 h."]}}